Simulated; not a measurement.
{"about": "The threshold displacement energy is the least kinetic energy that one atom of a crystal has to be given for a defect to be left behind. It decides which ions and electrons damage the crystal in plasma etching, ion implantation and electron microscopy, and it depends strongly on the direction of the kick. This record gathers one atom's thresholds in all the directions that were calculated, each of which has a record of its own. Simulators of implantation and radiation damage take the mean over directions. The damage may be among any of the crystal's elements, and not only the struck one.", "case": "Sb, bonded to 4 Ga, in GaSb (zinc blende structure)", "method": "Born–Oppenheimer molecular dynamics in r²SCAN, in VASP (plane waves to 300 eV, the PAW files Ga, Sb, one mean-value k-point, no spin, and Gaussian smearing of 0.1 eV), in a cell of 144 atoms at the lattice constants of r²SCAN. One atom of the relaxed crystal is given the kick, and our own velocity Verlet integrator moves the atoms on VASP's forces. Friction on the half of the atoms that lie farthest from the kick stands in for the rest of the crystal. A trajectory ends once every atom is back on a site of its own element, though not necessarily its first one, or once the damage has stopped changing. What is left is then relaxed, and counts as damage if an atom is still out of place and the cell lies over 0.5 eV above the perfect one. The kick is raised in strides of 20%, or more while no atom gets far, and the first stride that leaves damage is halved. Where an atom first went over 1.8 bonds and came back, at under two thirds of the threshold, the kicks 9.5% on either side are tried too.", "limits": "The nuclei are classical and start at rest, with no thermal or zero-point motion, which would blur the threshold. The electrons stay in their lowest state without spin, so excited states and doping play no part. The cell as a whole is neutral, though a vacancy and an interstitial in it can take opposite charges. Damage counts as lasting if it's still there at the end, however small the barrier to its healing, so much of it may not survive at room temperature. A stronger kick doesn't always leave more damage, and a narrow window of damage can be missed between the kicks that were tried, or below them.", "tests_of_the_method": "The cell's size, the friction and the rules for ending a trajectory were tested without DFT, on 180 thresholds in eight classical models of Si, diamond, SiC, GaN, CdTe, quartz and MgO, against longer runs in cells of about 4,000 atoms with no friction, and with the damage relaxed in both. Of the thresholds for any damage, 60% were the same and 86% within 20%, but 8% differed by over a factor of 1.5, and those for a vacancy and an interstitial did about as well. In the same models a search in steps of 9.5% found a lower window of damage in a tenth of the cases, a median 30% lower. The PAW files' errors at short range are from two free atoms' energy in r²SCAN, in VASP at 400 eV, less that with all electrons, in PySCF. Of 24 relaxed vacancy–interstitial pairs that were drawn at random (in Al2O3, AlN, GaAs, Ge, MgO, Si3N4, SiC, SiGe, SiO2), and run for 0.5 ps at about 250 K, 24 lasted. ", "lab_check": "In tetrahedral semiconductors this method passed its check against measurements. It sets r²SCAN's least threshold for a vacancy and an interstitial, over 10 to 16 directions, against one study's least threshold for each atom, as measured by irradiation with electrons: Si in Si, 10.4 against 12.9 eV (−19%, Loferski and Rappaport, Phys. Rev. 111, 432 (1958)); Ge in Ge, 9.52 against 14.5 eV (−34%, Loferski and Rappaport, Phys. Rev. 111, 432 (1958)); C in diamond, 31.1 against 35 eV (−11%, Phys. Rev. B 14, 3690 (1976)); C in SiC (3C), 18 against 21 eV (−14%, Limoge, C. R. Physique 9, 370 (2008)); As in GaAs, 10.4 against 10 eV (+4%, Barry et al., IEEE Trans. Nucl. Sci. 37, 1726 (1990)); P in InP, 10.4 against 8 eV (+30%, Massarani and Bourgoin, Phys. Rev. B 34, 2470 (1986)); Ga in GaN, 23.7 against 19 eV (+25%, IEEE Trans. Nucl. Sci. (2002)). The median error is 19%, against a pass mark of 25%. Of the 13 pairs whose measured values differ by a factor of 1.5 or more, 11 are in the right order, against a mark of 80%, and the error in their log ratios is 32% of those ratios' size, against a mark of 50%. Our rule for an empty site was changed after InP's first results had been seen. That is 7 of the 14 atoms that were planned, and the rest were left out for their cost and their little use in chips. Indium in InP wasn't among them, as its two measurements disagree (3 to 4 eV, and 6.7), but our 10.4 eV is at least 55% over both, and with 6.7 the pairs' order would just miss its mark. Our damage may be among any element and has to last only a picosecond or less, whereas a measurement is put down to one element, and sees only defects that last far longer.", "crystal_in_r²SCAN": {"name": "GaSb (zinc blende structure)", "axes_in_which_directions_are_indexed_Å": {"a": [6.133, 0.0, 0.0], "b": [0.0, 6.133, 0.0], "c": [0.0, 0.0, 6.133]}, "volume_per_atom_Å³": 28.84, "masses_Da": {"Ga": 69.72, "Sb": 121.76}, "shortest_distance_between_the_supercell's_images_Å": 17.9, "the_struck_atom's_bonds_Å": {"Ga": [2.66, 2.66, 2.66, 2.66]}, "the_struck_atom's_Bader_charge": -0.31, "mean_Bader_charges": {"Ga": 0.31, "Sb": -0.31}}, "threshold_in_r²SCAN_for_any_lasting_damage": {"least_found": {"eV": 7.93, "direction": "about 3° off [−1 −1 −1], 3° from pointing at a bonded neighbour", "note": "The site that is emptied is one of Ga."}, "mean_over_random_directions": {"eV": 13.6, "standard_error_eV": 0.8, "standard_error_as_percent": 6, "directions": 6, "note": "In 3 of its 6 directions, the kick empties a site of another element, and none of Sb."}}, "threshold_in_r²SCAN_for_a_vacancy_and_an_interstitial": {"least_found": {"eV": 7.93, "direction": "about 3° off [−1 −1 −1], 3° from pointing at a bonded neighbour", "note": "The site that is emptied is one of Ga."}, "mean_over_random_directions": {"eV": 14.9, "standard_error_eV": 1.0, "standard_error_as_percent": 7, "directions": 6, "note": "In 3 of its 6 directions, the kick empties a site of another element, and none of Sb."}}, "by_direction_in_r²SCAN": [{"direction": "about 3° off [1 0 0], 52° from pointing at a bonded neighbour", "unit_vector": [0.999, 0.005, -0.052], "for_any_lasting_damage_eV": 12.5, "for_a_vacancy_and_an_interstitial_eV": 13.7, "note": "The site that is emptied is one of Ga.", "doubts": ["Some of these results are doubtful; see the notes after them."], "notes_on_the_results": {"doubts": ["At 13.1 eV the atoms were still rearranging when the time ran out."]}}, {"direction": "about 3° off [1 1 1], 68° from pointing at a bonded neighbour", "unit_vector": [0.613, 0.577, 0.539], "for_any_lasting_damage_eV": 11.4, "for_a_vacancy_and_an_interstitial_eV": 13.7, "doubts": ["Some of these results are doubtful; see the notes after them."], "notes_on_the_results": {"doubts": ["At 11.9 eV a site of Ga is filled only by an atom of Sb that is 0.53 bonds from it, and could also be called empty, so the threshold for a vacancy may rest on our rule for an empty site."]}}, {"direction": "about 3° off [−1 −1 −1], 3° from pointing at a bonded neighbour", "unit_vector": [-0.535, -0.607, -0.587], "for_any_lasting_damage_eV": 7.93, "for_a_vacancy_and_an_interstitial_eV": 7.93, "note": "The site that is emptied is one of Ga."}, {"direction": "about 3° off [1 1 0], 33° from pointing at a bonded neighbour", "unit_vector": [0.73, 0.683, -0.04], "for_any_lasting_damage_eV": 15.0, "for_a_vacancy_and_an_interstitial_eV": 15.0, "note": "The site that is emptied is one of Ga."}, {"direction": "random direction 1, along [−0.2 −1 −0.57], 29° from pointing at a bonded neighbour", "unit_vector": [-0.171, -0.856, -0.489], "for_any_lasting_damage_eV": 13.7, "for_a_vacancy_and_an_interstitial_eV": 13.7, "note": "The site that is emptied is one of Ga."}, {"direction": "random direction 2, along [−0.08 −1 −0.75], 33° from pointing at a bonded neighbour", "unit_vector": [-0.061, -0.8, -0.597], "for_any_lasting_damage_eV": 16.4, "for_a_vacancy_and_an_interstitial_eV": 16.4, "note": "The site that is emptied is one of Ga."}, {"direction": "random direction 3, along [0.32 −0.48 1], 26° from pointing at a bonded neighbour", "unit_vector": [0.275, -0.418, 0.866], "for_any_lasting_damage_eV": 11.4, "for_a_vacancy_and_an_interstitial_eV": 11.4, "note": "The site that is emptied is one of Ga."}, {"direction": "random direction 4, along [1 0.08 0.09], 55° from pointing at a bonded neighbour", "unit_vector": [0.992, 0.084, 0.091], "for_any_lasting_damage_eV": 12.5, "for_a_vacancy_and_an_interstitial_eV": 16.4, "note": "In this direction the damage was watched three times as long as in others, since that of one kick had healed, or seemed to change, after the usual time.", "doubts": ["Some of these results are doubtful; see the notes after them."], "notes_on_the_results": {"doubts": ["At 15.7 eV a site of Ga is filled only by an atom of Sb that is 0.57 bonds from it, and could also be called empty, so the threshold for a vacancy may rest on our rule for an empty site."]}}, {"direction": "random direction 5, along [0.75 0.4 1], 54° from pointing at a bonded neighbour", "unit_vector": [0.57, 0.306, 0.762], "for_any_lasting_damage_eV": 12.5, "for_a_vacancy_and_an_interstitial_eV": 13.7}, {"direction": "random direction 6, along [0.17 −1 0.01], 48° from pointing at a bonded neighbour", "unit_vector": [0.166, -0.986, 0.014], "for_any_lasting_damage_eV": 15.0, "for_a_vacancy_and_an_interstitial_eV": 18.0, "doubts": ["Some of these results are doubtful; see the notes after them."], "notes_on_the_results": {"doubts": ["At 17.2 eV a site of Ga is filled only by an atom of Sb that is 0.53 bonds from it, and could also be called empty, so the threshold for a vacancy may rest on our rule for an empty site."]}}], "structures": {"about": "Lengths are in Å, positions are Cartesian, and atoms are counted from 0.", "primitive_cell": {"symbols": ["Ga", "Sb"], "cell": [[0.0, 3.0667, 3.0667], [3.0667, 0.0, 3.0667], [3.0667, 3.0667, 0.0]], "positions": [[3.0667, 0.0, 3.0667], [1.5333, 1.5333, 1.5333]]}, "struck_atom_of_the_primitive_cell": 1, "supercell_in_primitive_vectors": [[-5, 2, 2], [-2, 5, -1], [2, 1, -5]], "struck_atom_of_the_supercell": {"number": 1, "starts_at": [16.867, -10.733, -1.533]}}, "run_times": ["a leg of a r²SCAN trajectory in VASP, 127 runs (144 atoms): 219 to 3,926 s each on 32 vCPUs (AMD EPYC, Intel Xeon).", "r²SCAN relaxation after a trajectory, in VASP, 25 runs (144 atoms): 217 to 5,478 s each on 32 vCPUs (AMD EPYC, Intel Xeon)."]}